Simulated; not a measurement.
{"material": "amorphous Ge₀.₈Si₀.₂O₁.₂₂N₀.₅₂ on monolayer MoS₂", "family": "amorphous insulators on monolayer channels", "design": {"channel": "MoS2", "host": "Ge", "guest": "Si", "share": 0.2, "nitrogen": 0.3}, "what": "one cell of amorphous Ge₀.₈Si₀.₂O₁.₂₂N₀.₅₂", "formula": "Ge36N24O54Si9", "method": "Quenched from the melt with the learned potential PET-MAD, which also gave the vibrations, and relaxed with its cell in r²SCAN (our DFT code). The gap with vibrations is from one snapshot, so its difference from the gap at rest is noisy. A gap is at Γ. It passes over one filled level for every 20 anions, and up to as many empty ones that are spread over fewer than ten atoms. The optical permittivity is from r²SCAN in VASP.", "check_against_measurements": {"summary": "This method failed its check, against 20 barriers for holes by photoemission on MoS₂ and WS₂ of one or more layers. A change of insulator was 1.31 eV off (root mean square), where 0.5 was allowed and predicting no change gives 1.28. The values were 1.0 eV off, and the worst, one each of TiO₂ and ZnO, 2.5 eV. Three changes of channel on silica were 0.95 eV off, against 0.57. Six conduction edges by internal photoemission were from 0.4 eV too low to 1.4 eV too high. These figures are from before hydrogen was tethered to the anions in the melt. The channel's gap, which the barrier for electrons subtracts, is unchecked, as are the density, the permittivity and the bonds.", "properties": {}}, "caveats": ["By our own rule, a cell is partly crystallised if its cations' strongest Bragg peak is over half a perfect crystal's. Glassy ones have 0.15 to 0.4 of it, and some lie between.", "The hybrid's gaps of these glasses can miss those of real films by about 2 eV either way. Silica's is 9.9 eV against a measured 8.9 (Afanas'ev and Stesmans, 2000)."], "quench_ps": 15.0, "partly_crystallised": false, "density_g_cm3": 3.755, "optical_permittivity_zz": 3.136, "gap_ev": {"r2scan": 2.857, "hse06": 3.842, "dielectric_dependent_pbe0": 5.211, "dielectric_dependent_pbe0_with_vibrations": 4.937}, "cations": {"Ge": {"anions_around": 3.972, "median_bond_angstrom": 1.773}, "Si": {"anions_around": 4.0, "median_bond_angstrom": 1.626}}, "largest_force_left_ev_angstrom": 0.038, "structure_from_learned_potential": {"lattice_angstrom": [[12.167, 0.0, 0.0], [0.0, 12.167, 0.0], [0.0, 0.0, 12.167]], "sites_fractional": [["O", 0.499, 0.5426, 0.1036], ["O", 0.901, 0.3949, 0.987], ["N", 0.3477, 0.3946, 0.9809], ["O", 0.7305, 0.5313, 0.9133], ["Ge", 0.2512, 0.2741, 0.9652], ["N", 0.0236, 0.589, 0.9581], ["Ge", 0.6591, 0.1459, 0.3889], ["O", 0.0605, 0.0223, 0.7525], ["Ge", 0.3202, 0.0612, 0.0092], ["O", 0.9004, 0.828, 0.239], ["O", 0.0935, 0.2306, 0.4422], ["O", 0.9519, 0.7616, 0.0453], ["Ge", 0.1925, 0.1272, 0.4179], ["N", 0.447, 0.5909, 0.8831], ["Ge", 0.4974, 0.6604, 0.7567], ["N", 0.4328, 0.0552, 0.6764], ["Ge", 0.7185, 0.6696, 0.8722], ["Ge", 0.8093, 0.8639, 0.5919], ["Ge", 0.3633, 0.8667, 0.8368], ["Ge", 0.3546, 0.5435, 0.313], ["Si", 0.4294, 0.8588, 0.431], ["O", 0.7494, 0.3408, 0.1332], ["Ge", 0.1665, 0.8686, 0.4785], ["Ge", 0.3096, 0.2911, 0.5611], ["O", 0.4503, 0.8366, 0.2997], ["Ge", 0.4466, 0.0926, 0.5373], ["Si", 0.9158, 0.0525, 0.0032], ["O", 0.2146, 0.7321, 0.1466], ["Ge", 0.9694, 0.6227, 0.0954], ["O", 0.8386, 0.5608, 0.1188], ["N", 0.5922, 0.1504, 0.5197], ["Ge", 0.5452, 0.8729, 0.9983], ["O", 0.4612, 0.9854, 0.4416], ["N", 0.2748, 0.9599, 0.1001], ["O", 0.4783, 0.2379, 0.8351], ["O", 0.8461, 0.7249, 0.8432], ["Ge", 0.8042, 0.6182, 0.518], ["Ge", 0.5279, 0.6356, 0.5053], ["O", 0.4389, 0.7892, 0.7426], ["N", 0.4757, 0.5809, 0.6312], ["O", 0.641, 0.669, 0.7519], ["O", 0.2272, 0.5368, 0.8567], ["Ge", 0.9523, 0.9512, 0.1893], ["Ge", 0.7933, 0.4044, 0.8898], ["N", 0.7084, 0.0276, 0.303], ["O", 0.8599, 0.5138, 0.5982], ["O", 0.0529, 0.4491, 0.4122], ["N", 0.0426, 0.6049, 0.2239], ["O", 0.3038, 0.8345, 0.4623], ["N", 0.4838, 0.5729, 0.3725], ["N", 0.3281, 0.1753, 0.4668], ["Ge", 0.4302, 0.4138, 0.1031], ["Si", 0.3494, 0.4876, 0.8721], ["O", 0.881, 0.9858, 0.8947], ["O", 0.2566, 0.9272, 0.7646], ["O", 0.6078, 0.3822, 0.7043], ["O", 0.788, 0.726, 0.6086], ["O", 0.9966, 0.3484, 0.5966], ["N", 0.2531, 0.1848, 0.0873], ["O", 0.8519, 0.3754, 0.7618], ["N", 0.4525, 0.7727, 0.0914], ["Si", 0.7886, 0.4577, 0.1879], ["Ge", 0.1214, 0.8912, 0.735], ["Si", 0.5376, 0.8136, 0.2046], ["O", 0.9, 0.8856, 0.699], ["Si", 0.6425, 0.2657, 0.1651], ["O", 0.3522, 0.4294, 0.2248], ["Ge", 0.9703, 0.5311, 0.3334], ["O", 0.1495, 0.0104, 0.4904], ["O", 0.4362, 0.3604, 0.5466], ["N", 0.6027, 0.9208, 0.1317], ["O", 0.5088, 0.7782, 0.5018], ["N", 0.9027, 0.645, 0.4072], ["N", 0.6697, 0.6028, 0.4582], ["O", 0.7933, 0.1296, 0.4661], ["O", 0.627, 0.7221, 0.2409], ["O", 0.074, 0.7976, 0.8341], ["Ge", 0.6209, 0.5975, 0.3164], ["Ge", 0.4817, 0.4346, 0.6592], ["Ge", 0.9974, 0.2911, 0.0096], ["Ge", 0.1292, 0.1332, 0.152], ["O", 0.9208, 0.1774, 0.9623], ["N", 0.031, 0.0214, 0.085], ["O", 0.0284, 0.4983, 0.7491], ["Ge", 0.8353, 0.0127, 0.3868], ["Ge", 0.3004, 0.8196, 0.0719], ["O", 0.8754, 0.4335, 0.2857], ["Ge", 0.7094, 0.0982, 0.6153], ["O", 0.2078, 0.3874, 0.535], ["N", 0.6213, 0.7376, 0.9682], ["Ge", 0.9768, 0.7235, 0.9046], ["O", 0.297, 0.7771, 0.9328], ["N", 0.4532, 0.9588, 0.9196], ["O", 0.8228, 0.0046, 0.1032], ["Ge", 0.503, 0.6494, 0.0081], ["Si", 0.6942, 0.0224, 0.1634], ["O", 0.9466, 0.0425, 0.301], ["Ge", 0.9167, 0.0165, 0.7545], ["O", 0.6352, 0.255, 0.2995], ["N", 0.0941, 0.8025, 0.3626], ["Si", 0.0849, 0.3523, 0.4964], ["O", 0.6709, 0.4944, 0.2366], ["O", 0.2831, 0.2456, 0.6941], ["O", 0.037, 0.25, 0.1425], ["O", 0.5274, 0.3106, 0.1184], ["Ge", 0.945, 0.7849, 0.3742], ["O", 0.8528, 0.1081, 0.6675], ["O", 0.3805, 0.4264, 0.7597], ["O", 0.6904, 0.3064, 0.9065], ["Ge", 0.3761, 0.156, 0.7639], ["N", 0.1155, 0.3423, 0.933], ["N", 0.8709, 0.8871, 0.4571], ["Ge", 0.1594, 0.6909, 0.2748], ["Ge", 0.0951, 0.4852, 0.8776], ["O", 0.6635, 0.1444, 0.7436], ["O", 0.6584, 0.1414, 0.1154], ["O", 0.6968, 0.9526, 0.5996], ["Si", 0.935, 0.4359, 0.676], ["O", 0.168, 0.0876, 0.2814], ["N", 0.2906, 0.1446, 0.8876], ["N", 0.2453, 0.6149, 0.3634], ["O", 0.1157, 0.8241, 0.6064], ["Ge", 0.61, 0.2657, 0.7932]]}, "structure_after_r2scan": {"lattice_angstrom": [[12.108, -0.013, -0.113], [-0.013, 12.171, 0.178], [-0.113, 0.178, 12.211]], "sites_fractional": [["O", 0.4938, 0.5395, 0.1084], ["O", 0.8947, 0.4028, 0.9826], ["N", 0.3426, 0.3979, 0.9823], ["O", 0.7188, 0.527, 0.8905], ["Ge", 0.2452, 0.2803, 0.9613], ["N", 0.0284, 0.5947, 0.9599], ["Ge", 0.6591, 0.1411, 0.3882], ["O", 0.0625, 0.0247, 0.7427], ["Ge", 0.2985, 0.069, 0.0161], ["O", 0.9001, 0.8308, 0.2394], ["O", 0.0913, 0.2292, 0.4523], ["O", 0.9512, 0.7646, 0.0426], ["Ge", 0.1918, 0.1303, 0.4224], ["N", 0.4507, 0.5916, 0.8839], ["Ge", 0.493, 0.6641, 0.7538], ["N", 0.4293, 0.0547, 0.6789], ["Ge", 0.7162, 0.6715, 0.872], ["Ge", 0.8111, 0.8579, 0.5939], ["Ge", 0.3683, 0.8628, 0.834], ["Ge", 0.3529, 0.5392, 0.3127], ["Si", 0.4329, 0.8588, 0.4276], ["O", 0.7447, 0.3448, 0.1309], ["Ge", 0.1712, 0.8652, 0.4776], ["Ge", 0.3118, 0.2913, 0.5623], ["O", 0.4599, 0.8441, 0.298], ["Ge", 0.446, 0.0913, 0.5406], ["Si", 0.9171, 0.0578, 0.0027], ["O", 0.2168, 0.7375, 0.1495], ["Ge", 0.9685, 0.625, 0.0939], ["O", 0.8353, 0.5632, 0.1118], ["N", 0.593, 0.1449, 0.5187], ["Ge", 0.556, 0.8658, 0.9935], ["O", 0.4577, 0.9853, 0.4461], ["N", 0.2913, 0.9585, 0.1058], ["O", 0.4789, 0.2308, 0.8381], ["O", 0.8456, 0.7231, 0.8425], ["Ge", 0.8054, 0.6146, 0.5168], ["Ge", 0.5294, 0.6329, 0.5044], ["O", 0.4064, 0.7754, 0.7288], ["N", 0.4876, 0.5775, 0.6341], ["O", 0.6324, 0.7037, 0.7566], ["O", 0.2277, 0.5392, 0.8485], ["Ge", 0.9514, 0.9559, 0.1921], ["Ge", 0.7883, 0.4025, 0.8816], ["N", 0.7078, 0.0246, 0.3016], ["O", 0.8581, 0.5033, 0.5922], ["O", 0.0464, 0.4471, 0.4165], ["N", 0.0404, 0.6083, 0.2245], ["O", 0.306, 0.8288, 0.4507], ["N", 0.4833, 0.5719, 0.3718], ["N", 0.3283, 0.1778, 0.4694], ["Ge", 0.4253, 0.4115, 0.1062], ["Si", 0.3504, 0.4908, 0.8714], ["O", 0.89, 0.9894, 0.895], ["O", 0.2567, 0.9369, 0.7777], ["O", 0.6113, 0.3723, 0.7064], ["O", 0.7967, 0.7178, 0.6109], ["O", 0.0066, 0.3486, 0.6071], ["N", 0.2373, 0.1895, 0.0845], ["O", 0.8548, 0.3686, 0.7614], ["N", 0.4579, 0.7683, 0.0934], ["Si", 0.786, 0.4603, 0.1841], ["Ge", 0.1266, 0.8947, 0.7337], ["Si", 0.5432, 0.8137, 0.2035], ["O", 0.9006, 0.8848, 0.7018], ["Si", 0.641, 0.2653, 0.1642], ["O", 0.3499, 0.4242, 0.2281], ["Ge", 0.9683, 0.5319, 0.3327], ["O", 0.1535, 0.0068, 0.488], ["O", 0.4388, 0.3611, 0.5517], ["N", 0.609, 0.918, 0.1268], ["O", 0.5114, 0.7757, 0.5006], ["N", 0.9005, 0.6435, 0.405], ["N", 0.6698, 0.5996, 0.4587], ["O", 0.794, 0.125, 0.4633], ["O", 0.6318, 0.7217, 0.245], ["O", 0.0749, 0.8026, 0.8337], ["Ge", 0.6211, 0.5946, 0.3172], ["Ge", 0.4854, 0.4316, 0.6649], ["Ge", 0.9913, 0.2995, 0.0062], ["Ge", 0.1161, 0.1483, 0.1585], ["O", 0.9196, 0.183, 0.9598], ["N", 0.0305, 0.0315, 0.0911], ["O", 0.0203, 0.5081, 0.7504], ["Ge", 0.8352, 0.0095, 0.3875], ["Ge", 0.3088, 0.8188, 0.072], ["O", 0.8758, 0.4345, 0.281], ["Ge", 0.7074, 0.092, 0.6169], ["O", 0.2117, 0.3889, 0.5299], ["N", 0.6307, 0.7271, 0.9799], ["Ge", 0.9775, 0.7284, 0.9038], ["O", 0.2991, 0.7772, 0.9356], ["N", 0.4721, 0.9443, 0.9029], ["O", 0.8234, 0.0088, 0.1014], ["Ge", 0.5058, 0.6464, 0.0111], ["Si", 0.6942, 0.0228, 0.1618], ["O", 0.9469, 0.0432, 0.3032], ["Ge", 0.9193, 0.0161, 0.7526], ["O", 0.6368, 0.2526, 0.2981], ["N", 0.0948, 0.7991, 0.3654], ["Si", 0.0858, 0.3519, 0.5014], ["O", 0.6704, 0.4952, 0.2366], ["O", 0.2831, 0.2467, 0.6952], ["O", 0.0249, 0.2637, 0.1441], ["O", 0.5223, 0.3071, 0.1188], ["Ge", 0.9449, 0.7838, 0.3752], ["O", 0.8513, 0.1089, 0.666], ["O", 0.3839, 0.4267, 0.764], ["O", 0.6938, 0.2969, 0.9059], ["Ge", 0.3743, 0.1522, 0.7666], ["N", 0.1101, 0.349, 0.9301], ["N", 0.8728, 0.883, 0.4594], ["Ge", 0.16, 0.6922, 0.2754], ["Ge", 0.094, 0.4936, 0.8764], ["O", 0.6609, 0.1321, 0.7454], ["O", 0.6581, 0.1433, 0.1147], ["O", 0.6981, 0.9466, 0.5993], ["Si", 0.9364, 0.4338, 0.6773], ["O", 0.1671, 0.1012, 0.2842], ["N", 0.2874, 0.1498, 0.8899], ["N", 0.244, 0.6088, 0.3626], ["O", 0.127, 0.8235, 0.6095], ["Ge", 0.6111, 0.2533, 0.7952]]}, "run_times": ["r²SCAN and HSE06 on the channel in our DFT code, 2 runs (3 to 12 atoms): 8 to 30 s each on 16 vCPUs (AMD EPYC, Intel Xeon).", "melt, quench and vibrations of the glass with PET-MAD, 6 runs (123 atoms): 2,775 to 3,257 s each on 4 vCPUs (AMD EPYC).", "r²SCAN relaxation of the glass in our DFT code, 6 runs (123 atoms): 227 to 392 s each on 16 vCPUs (AMD EPYC).", "levels of the glass in our DFT code, once with HSE06 and twice with dielectric-dependent PBE0, 6 runs (123 atoms): 501 to 865 s each on 16 vCPUs (AMD EPYC).", "melt and quench of the film with PET-MAD, 16 runs (143 atoms): 846 to 2,994 s each on 4 vCPUs (AMD EPYC, Intel Xeon).", "relaxation of the sheet on the film with PET-MAD and D3, 16 runs (179 atoms): 497 to 1,065 s each on 4 vCPUs (AMD EPYC).", "r²SCAN+rVV10 relaxation of the stack in our DFT code, 16 runs (179 atoms): 98 to 431 s each on 16 vCPUs (AMD EPYC, Intel Xeon)."]}